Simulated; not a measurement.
{"formula": "MgRhPdGa", "space_group": "F-43m", "property": "relaxed structure and formation energy", "method": {"name": "r²SCAN", "program": "dft", "known_error": "On alloys and other crystals with few anions or none in our tests, it missed measured formation enthalpies by 0.05 eV per atom and volumes by 1.5% on average. Its competing phases and elements may have used any of our builds. Put on one zero, their energies agreed within 0.13 meV per atom in nine of ten, but about one magnetic run in fifty ended in another state."}, "notes": ["A learned potential took the relaxation's first steps, and DFT finished it. No distortion of lower symmetry was looked for, except any that an order of spins or orbitals brings, so the crystal may be unstable against one.", "The hull is built from a list of measured and predicted phases of these elements, in the same method. Most of those were relaxed by a learned potential and then loosely by DFT, which in a few left the potential's cell as it was.", "In our tests the cohesive energies of 22 transition metals missed by 0.4 eV per atom on average, and a compound carries its elements' errors in proportion.", "The states at the Fermi level are averaged over about 0.1 eV.", "Our list of phases has no other structure of this formula, so none was compared."], "structure": {"cell": {"a": 6.116}, "sites": [["Mg", "4a", 0, 0, 0], ["Rh", "4c", 0.25, 0.25, 0.25], ["Pd", "4d", 0.75, 0.75, 0.75], ["Ga", "4b", 0.5, 0.5, 0.5]], "relaxed_in": "r²SCAN", "before_relaxation": {"source": "a calculated one from the Alexandria database", "space_group": "F-43m", "cell": {"a": 6.178}, "sites": [["Mg", "4a", 0, 0, 0], ["Rh", "4c", 0.25, 0.25, 0.25], ["Pd", "4d", 0.75, 0.75, 0.75], ["Ga", "4b", 0.5, 0.5, 0.5]]}}, "values": {"formation_energy_eV_per_atom": -0.717, "energy_above_hull_meV_per_atom": 31, "cohesive_energy_eV_per_atom": 4.24, "band_gap_eV": 0.0, "states_at_fermi_level_per_eV_per_atom": 0.41, "unenhanced_sommerfeld_coefficient_mJ_per_K2_per_mol_of_atoms": 0.97, "density_g_per_cm3": 8.81, "volume_Å3_per_atom": 14.3, "magnetic_order": "none", "dimensions_of_bonding": 3, "is_polar": false, "nearest_neighbours_Å": {"Mg–Pd": 2.65, "Rh–Ga": 2.65}, "neighbours": {"Mg": "4 Pd at 2.65 Å, 4 Rh at 2.65 Å and 6 Ga at 3.06 Å", "Rh": "4 Ga at 2.65 Å, 4 Mg at 2.65 Å and 6 Pd at 3.06 Å", "Pd": "4 Mg at 2.65 Å, 4 Ga at 2.65 Å and 6 Rh at 3.06 Å", "Ga": "4 Rh at 2.65 Å, 4 Pd at 2.65 Å and 6 Mg at 3.06 Å"}, "lowest_mixture_of_other_formulas": [{"formula": "Mg3Pd4Ga", "space_group": "I4/mmm", "share_of_atoms": 0.5, "formation_energy_eV_per_atom": -0.717, "structure_is_from": "Alexandria"}, {"formula": "MgRh4Ga3", "space_group": "R-3m", "share_of_atoms": 0.5, "formation_energy_eV_per_atom": -0.78, "structure_is_by_analogy": true}], "energy_above_that_mixture_meV_per_atom": 31}, "notes_on_the_results": {"notes": ["The formation energy is relative to hcp Mg, fcc Rh, fcc Pd (ferromagnetic in r²SCAN, unlike the real metal; the moments lower that metal by about 10 meV per Pd atom) and α-Ga.", "No lower state came from starting with parallel spins."]}, "run_times": {"relaxation_and_ground_state": ["The learned potential PET-MAD, first guess at the structure, which DFT may not use (4 atoms): 13 s on 4 vCPUs (AMD EPYC).", "r²SCAN single point, 4 runs (4 atoms): from 4 s (8×8×8 k-mesh, light settings) to 6 s (8×8×8 k-mesh, spin-polarised, light settings) on 4 vCPUs (AMD EPYC), summing to 21 s.", "r²SCAN relaxation, 2 runs (4 atoms, 4 steps): 7 s (9×9×9 k-mesh) and 15 s (15×15×15 k-mesh) on 4 vCPUs (AMD EPYC).", "r²SCAN single point with band energies (4 atoms, 9×9×9 k-mesh, bands at 132 k-points): 9 s on 4 vCPUs (AMD EPYC).", "Together these used 4.3 vCPU-minutes."]}}